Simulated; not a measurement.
{"subject": "Diffusion of Ge in place of Ni, with one Ni vacancy, along the coincidence interface of NiAl(110) with O-terminated α-quartz SiO2(0001)", "series": ["Vacancies, alone or with a guest, diffusing along the coincidence interface of NiAl(110) with O-terminated α-quartz SiO2(0001), in which the moving element changes", "Diffusion of Ge in place of Ni, with one Ni vacancy, along interfaces of NiAl (CsCl type), in which the liner or cap changes"], "method": "Plane-wave PAW r²SCAN, at a cutoff of 540 eV, with no spin–orbit coupling, zero-point energy, tunnelling or entropy. The periodic cell has 320 sites and one defect, 8.6 Å from its images. Its size is fixed, as are the atoms at its second interface, 12.1 Å away through the NiAl and 10.9 Å on the other side. The perfect crystal's cell has 128 sites, and meshes that are about as dense. A learned potential proposed the defect's forms and the hops between them, some of several atoms at once, from 4.5 Å into the NiAl, where heights are negative, to 1.0 Å beyond the interface. The guest wasn't tried on the sites of the SiO2 or inside that, where it may lie lower. An optimiser of ours then relaxed on r²SCAN's forces the forms that might be lowest, and the forms and saddles of the lowest routes, aiming at 0.03 eV/Å, on 2 k-points and with a Gaussian smearing of 0.25 eV. Those runs had no spin. It passed by those of the host's hops that the potential, corrected by the case's DFT results, put about 0.3 eV or more under their route's top. For some lesser hop it found only a path that stays under the route's top, and no saddle. Hops in which atoms pass from site to site in a ring round the cell, or that take an antisite about half its width from the rest of the defect, were left out. Each relaxed hop was traced from end to end, in steps that move no atom by more than about 1 Å, so a short one may have no points but its ends and its top. No frequencies were calculated. Each energy is a single point on 14 k-points, with a search for lower electronic states, extrapolated from a smearing of 0.15 eV. There the program solves a few k-points and interpolates to the rest, and the search's trials take a coarser mesh. The other methods are such single points on r²SCAN's deciding structures, on 14 k-points, scaled to their own volume of NiAl: PBEsol (510 eV, lengths × 0.9993) and RPBE (510 eV, lengths × 1.0186). Lengths, charges and moments are r²SCAN's. A route is a chain of hops that carries Ge on without end, at least partly along the named direction, and its migration barrier is its highest point over that defect's lowest form. A guest and its vacancy or extra atom travel together, within about half the cell's width, so routes on which they part are left out. Of the host's atoms only Ni was sent from site to site, so forms and routes with antisites weren't sought, though any that turned up count. They could raise or lower the barrier. Each migration barrier counts from the lowest state in its own cell, so where the interface binds the mover it can have a higher one than the crystal and still carry more.", "known_errors": "In random cases without a gap, a second search, twice as hard and on another potential, changed the easiest direction's value by 0.03 eV on average (2% of the mean value), and by over 0.1 eV in 4 of 32, and the other direction's by 0.02 eV on average (1% of the mean value), and by over 0.1 eV in 3 of 32. In tests, mostly of metals' grain boundaries, a new search in a cell of about twice the area changed the easiest direction's value by 0.15 eV on average (8% of the mean value), and by over 0.1 eV in 7 of 12, and the other direction's by 0.13 eV on average (6% of the mean value), and by over 0.1 eV in 3 of 11. One ordered boundary or interface at 0 K isn't a real one, which is more disordered and has many routes. ", "lab_check": "This sort missed its lab check, of activation energies along wires' interfaces. Differences between liners or caps were off by 0.39 eV, or 128% of their measured size. Real liners and caps are often amorphous, and ours are crystals.", "clean_interface": {"method": "r²SCAN", "surface_cells_of_wire_and_partner": [15, 8], "angle_between_their_shortest_lattice_vectors_deg": 30.0, "wire_strain_percent": 0, "partner_principal_strains_percent": [2.9, 0.8], "wire_thickness_A": 12.1, "partner_thickness_A": 10.9, "wire_atoms_in_a_full_layer": 30, "wire_atoms_added_at_the_interface": 4, "wires_outer_layers": [{"atoms": 5, "spacing_from_the_partners_first_layer_A": 0.46}, {"atoms": 29, "spacing_from_the_partners_first_layer_A": 2.39}], "pairs_across_the_interface": {"Al-O": {"shortest_A": 1.72, "within_2.24_A": {"pairs_per_nm2": 14.4, "mean_A": 1.88}}, "Al-Si": {"shortest_A": 2.82}, "Ni-O": {"shortest_A": 2.18, "within_2.28_A": {"pairs_per_nm2": 1.1, "mean_A": 2.21}}, "Ni-Si": {"shortest_A": 3.21}}, "work_of_separation_J_m2": 5.68, "parted_face": "The faces keep the interface's own arrangement or number of atoms, so they aren't both perfect.", "work_of_adhesion_against_a_perfect_face_J_m2": 5.0, "work_of_parting_one_layer_within_the_wire_J_m2": 3.37, "bonds_that_the_partners_bare_face_formed_A": {"O-O": [1.44, 1.61, 1.61, 1.61, 1.61, 1.62, 1.62]}, "partner": "Every layer of it has distorted, by 0.31 to 1.19 Å.", "found_by": "learned potentials' searches over translations and the number of the wire's formula units, with the lowest forms relaxed in r²SCAN. The orientation and termination were chosen, and the interface was kept sharp.", "antisites": "The clean interface already has Ni on sites of the crystal's Al (1.3 to 1.6 Å from the plane). Sites here are named by their atoms in the clean cell. So a guest or vacancy in such an atom's place is really on the other sublattice, and its binding includes that antisite's removal, while the other element in its place restores the crystal's order."}, "doubts": ["Some of these results are doubtful; see the notes after them."], "in_the_perfect_crystal": [{"defect": "Ge in place of Ni, with one Ni vacancy", "searched": {"PET-MAD": {"starts": 20, "forms": 8, "paths": 15}, "r²SCAN": {"forms": 5, "paths": 4}}, "forms": [{"form": "A", "Ge": {"neighbours_A": {"Al": [2.57, 2.57, 2.57, 2.61, 2.61, 2.61, 2.64, 2.66], "Ni": [2.76, 2.76, 2.77, 2.95, 2.95, 2.95]}, "next_atom_beyond_those_A": 3.96, "Voronoi_volume_A3": 13.0, "from_the_nearest_Ni_site_A": 0.12, "Bader_charge_e": -1.58}, "emptiest_Ni_site_before_it_was_emptied": {"neighbours_A": {"Al": [2.48, 2.48, 2.48, 2.48, 2.48, 2.48, 2.48, 2.48], "Ni": [2.86, 2.86, 2.86, 2.86, 2.86, 2.86]}, "next_atom_beyond_those_A": 4.05, "Voronoi_volume_A3": 11.7}, "nearest_atom_to_that_site_now_A": 2.2, "Ge_to_that_A": 4.84, "over_the_lowest_form_eV": {"r²SCAN": 0.0}}, {"form": "B", "Ge": {"neighbours_A": {"Al": [2.59, 2.59, 2.59, 2.59, 2.6, 2.6, 2.61, 2.61], "Ni": [2.82, 2.83, 2.84, 2.84, 2.89, 2.92]}, "next_atom_beyond_those_A": 4.0, "Voronoi_volume_A3": 13.0, "from_the_nearest_Ni_site_A": 0.04, "Bader_charge_e": -1.57}, "emptiest_Ni_site_before_it_was_emptied": {"neighbours_A": {"Al": [2.48, 2.48, 2.48, 2.48, 2.48, 2.48, 2.48, 2.48], "Ni": [2.86, 2.86, 2.86, 2.86, 2.86, 2.86]}, "next_atom_beyond_those_A": 4.05, "Voronoi_volume_A3": 11.7}, "nearest_atom_to_that_site_now_A": 2.35, "Ge_to_that_A": 4.01, "over_the_lowest_form_eV": {"r²SCAN": 0.08}}, {"form": "C", "Ge": {"neighbours_A": {"Al": [2.58, 2.58, 2.58, 2.58, 2.6, 2.6, 2.6, 2.6], "Ni": [2.83, 2.84, 2.84, 2.85, 2.86]}, "next_atom_beyond_those_A": 4.03, "Voronoi_volume_A3": 13.2, "from_the_nearest_Ni_site_A": 0.01, "Bader_charge_e": -1.85}, "emptiest_Ni_site_before_it_was_emptied": {"neighbours_A": {"Al": [2.48, 2.48, 2.48, 2.48, 2.48, 2.48, 2.48, 2.48], "Ni": [2.86, 2.86, 2.86, 2.86, 2.86, 2.86]}, "next_atom_beyond_those_A": 4.05, "Voronoi_volume_A3": 11.7}, "nearest_atom_to_that_site_now_A": 2.44, "Ge_to_that_A": 2.86, "over_the_lowest_form_eV": {"r²SCAN": 0.1}}, {"form": "D", "Ge": {"neighbours_A": {"Ni": [2.38, 2.45, 2.45, 2.45, 2.45, 2.53], "Al": [2.61, 2.73, 2.73, 2.89, 2.92, 3.13, 3.13]}, "next_atom_beyond_those_A": 3.81, "Voronoi_volume_A3": 13.1, "from_the_nearest_Ni_site_A": 2.3, "Bader_charge_e": -0.46}, "antisites": ["Al on Ni, 4.0 Å from the empty site", "Ge on Al, 2.5 Å from the empty site"], "element_of_the_empty_site": "Ni", "emptiest_Ni_site_before_it_was_emptied": {"neighbours_A": {"Al": [2.48, 2.48, 2.48, 2.48, 2.48, 2.48, 2.48, 2.48], "Ni": [2.86, 2.86, 2.86, 2.86, 2.86, 2.86]}, "next_atom_beyond_those_A": 4.05, "Voronoi_volume_A3": 11.7}, "nearest_atom_to_that_site_now_A": 0.04, "Ge_to_that_A": 2.65, "host_atoms_well_off_their_sites": 1, "over_the_lowest_form_eV": {"r²SCAN": 0.12}}, {"form": "E", "Ge": {"neighbours_A": {"Ni": [2.41, 2.43, 2.43, 2.46, 2.46, 2.48], "Al": [2.61, 2.75, 2.88, 2.88, 2.94, 2.94, 3.11]}, "next_atom_beyond_those_A": 3.95, "Voronoi_volume_A3": 13.1, "from_the_nearest_Ni_site_A": 2.39, "Bader_charge_e": -0.47}, "antisites": ["Al on Ni, 2.9 Å from the empty site", "Ge on Al, 2.5 Å from the empty site"], "element_of_the_empty_site": "Ni", "emptiest_Ni_site_before_it_was_emptied": {"neighbours_A": {"Al": [2.48, 2.48, 2.48, 2.48, 2.48, 2.48, 2.48, 2.48], "Ni": [2.86, 2.86, 2.86, 2.86, 2.86, 2.86]}, "next_atom_beyond_those_A": 4.05, "Voronoi_volume_A3": 11.7}, "nearest_atom_to_that_site_now_A": 0.07, "Ge_to_that_A": 2.57, "host_atoms_well_off_their_sites": 1, "over_the_lowest_form_eV": {"r²SCAN": 0.38}}], "main_hops": [{"hop": 1, "between_forms": ["C", "C"], "atoms_that_move_A": [["Ge", 2.85]], "Ge_at_the_top": {"neighbours_A": {"Al": [2.29, 2.36, 2.4, 2.47]}, "next_atom_beyond_those_A": 2.84, "Voronoi_volume_A3": 16.1}, "top_over_its_two_ends_eV": {"r²SCAN": [2.03, 2.03]}, "top_over_the_lowest_form_eV": {"r²SCAN": 2.12}}, {"hop": 2, "between_forms": ["D", "E"], "atoms_that_move_A": [["Ni", 2.91]], "Ni_at_the_top": {"neighbours_A": {"Ge": [2.15], "Al": [2.24, 2.31, 2.43]}, "next_atom_beyond_those_A": 2.78, "Voronoi_volume_A3": 15.1}, "top_over_its_two_ends_eV": {"r²SCAN": [2.54, 2.28]}, "top_over_the_lowest_form_eV": {"r²SCAN": 2.66}}], "lowest_route_in_any_direction": {"hops_in_a_repeat": 9, "repeat_A": 2.86, "highest_hop": 2, "migration_barrier_eV": {"r²SCAN": 2.66, "PBEsol": 2.59, "RPBE": 2.38}}}], "at_the_interface": [{"defect": "Ge in place of Ni, with one Ni vacancy", "searched": {"PET-MAD": {"starts": 292, "forms": 288, "paths": 398}, "r²SCAN": {"forms": 69, "paths": 32, "further_tops_looked_at": 20}}, "forms": [{"form": "A", "Ge": {"height_A": -1.5, "neighbours_A": {"Ni": [2.43, 2.44, 2.45, 2.47], "Al": [2.63, 2.78, 2.88, 2.95, 2.97]}, "next_atom_beyond_those_A": 3.29, "Voronoi_volume_A3": 18.5, "from_the_nearest_Ni_site_A": 0.2}, "emptiest_Ni_site_before_it_was_emptied": {"height_A": -1.55, "neighbours_A": {"Al": [2.29, 2.31, 2.48, 2.52, 2.61], "Ni": [2.48, 2.59, 2.74]}, "next_atom_beyond_those_A": 2.88, "Voronoi_volume_A3": 14.7}, "nearest_atom_to_that_site_now_A": 2.13, "Ge_to_that_A": 2.51, "host_atoms_well_off_their_sites": 1, "over_the_lowest_form_eV": {"r²SCAN": 0.0}}, {"form": "B", "Ge": {"height_A": -1.47, "neighbours_A": {"Ni": [2.44, 2.45, 2.46, 2.46], "Al": [2.65, 2.79, 2.86, 2.88, 2.94]}, "next_atom_beyond_those_A": 3.27, "Voronoi_volume_A3": 18.4, "from_the_nearest_Ni_site_A": 0.2}, "emptiest_Ni_site_before_it_was_emptied": {"height_A": -1.55, "neighbours_A": {"Al": [2.29, 2.31, 2.48, 2.52, 2.61], "Ni": [2.48, 2.59, 2.74]}, "next_atom_beyond_those_A": 2.88, "Voronoi_volume_A3": 14.7}, "nearest_atom_to_that_site_now_A": 2.13, "Ge_to_that_A": 2.46, "over_the_lowest_form_eV": {"r²SCAN": 0.06}}, {"form": "C", "Ge": {"height_A": -1.2, "neighbours_A": {"Ni": [2.32, 2.75, 3.03], "Al": [2.53, 2.65, 2.67, 2.68, 2.79], "O": [2.9, 2.99]}, "next_atom_beyond_those_A": 3.41, "Voronoi_volume_A3": 17.7, "from_the_nearest_Ni_site_A": 0.46, "Bader_charge_e": -1.12}, "emptiest_Ni_site_before_it_was_emptied": {"height_A": -1.39, "neighbours_A": {"O": [2.24], "Al": [2.38, 2.42, 2.42, 2.52, 2.64, 2.71], "Ni": [2.67, 2.75]}, "next_atom_beyond_those_A": 2.9, "Voronoi_volume_A3": 13.5}, "nearest_atom_to_that_site_now_A": 2.32, "Ge_to_that_A": 3.2, "over_the_lowest_form_eV": {"r²SCAN": 1.25}}, {"form": "D", "Ge": {"height_A": -1.23, "neighbours_A": {"Ni": [2.38, 2.47, 2.47], "Al": [2.6, 2.64]}, "next_atom_beyond_those_A": 3.16, "Voronoi_volume_A3": 21.0, "from_the_nearest_Ni_site_A": 1.92}, "antisites": ["Ge on Al, 2.5 Å from the empty site"], "atoms_between_sites": ["Al", "O"], "element_of_the_empty_site": "Ni", "emptiest_Ni_site_before_it_was_emptied": {"height_A": -1.39, "neighbours_A": {"O": [2.24], "Al": [2.38, 2.42, 2.42, 2.52, 2.64, 2.71], "Ni": [2.67, 2.75]}, "next_atom_beyond_those_A": 2.9, "Voronoi_volume_A3": 13.5}, "nearest_atom_to_that_site_now_A": 2.33, "Ge_to_that_A": 2.66, "host_atoms_well_off_their_sites": 1, "over_the_lowest_form_eV": {"r²SCAN": 1.43}}, {"form": "E", "Ge": {"height_A": -1.38, "neighbours_A": {"Ni": [2.37, 2.41, 2.42, 2.48, 2.59], "Al": [2.5, 2.81, 2.89, 2.91]}, "next_atom_beyond_those_A": 3.18, "Voronoi_volume_A3": 15.8, "from_the_nearest_Ni_site_A": 2.4, "Bader_charge_e": -0.42}, "antisites": ["Al on Ni, 2.8 Å from the empty site", "Ge on Al, 2.5 Å from the empty site"], "element_of_the_empty_site": "Ni", "emptiest_Ni_site_before_it_was_emptied": {"height_A": -3.37, "neighbours_A": {"Ni": [2.43, 2.75, 2.81, 2.84, 2.84, 2.9, 2.94], "Al": [2.44, 2.44, 2.45, 2.45, 2.46, 2.48, 2.5]}, "next_atom_beyond_those_A": 3.87, "Voronoi_volume_A3": 11.4}, "nearest_atom_to_that_site_now_A": 2.25, "Ge_to_that_A": 2.4, "host_atoms_well_off_their_sites": 1, "over_the_lowest_form_eV": {"r²SCAN": 1.62}}, {"form": "F", "Ge": {"height_A": -1.21, "neighbours_A": {"Ni": [2.37, 2.73, 2.76], "Al": [2.57, 2.6, 2.63, 2.65, 2.68], "O": [2.89, 3.03]}, "next_atom_beyond_those_A": 3.51, "Voronoi_volume_A3": 17.4, "from_the_nearest_Ni_site_A": 0.36}, "emptiest_Ni_site_before_it_was_emptied": {"height_A": -3.47, "neighbours_A": {"Ni": [2.37, 2.72, 2.74, 2.74, 2.79, 2.86], "Al": [2.4, 2.43, 2.45, 2.52, 2.53, 2.54, 2.61]}, "next_atom_beyond_those_A": 3.11, "Voronoi_volume_A3": 11.6}, "nearest_atom_to_that_site_now_A": 2.1, "Ge_to_that_A": 2.99, "over_the_lowest_form_eV": {"r²SCAN": 1.62}}, {"form": "G", "Ge": {"height_A": -1.09, "neighbours_A": {"Ni": [2.43, 2.89, 2.92], "Al": [2.64, 2.64, 2.66, 2.68, 2.74, 2.79], "O": [3.03, 3.19]}, "next_atom_beyond_those_A": 3.51, "Voronoi_volume_A3": 17.9, "from_the_nearest_Ni_site_A": 0.39, "Bader_charge_e": -1.17}, "emptiest_Ni_site_before_it_was_emptied": {"height_A": -1.44, "neighbours_A": {"Al": [2.34, 2.37, 2.47, 2.5, 2.51, 2.83], "Ni": [2.5, 2.7, 2.8, 2.86]}, "next_atom_beyond_those_A": 2.96, "Voronoi_volume_A3": 13.8}, "nearest_atom_to_that_site_now_A": 2.17, "Ge_to_that_A": 3.03, "over_the_lowest_form_eV": {"r²SCAN": 1.82}}, {"form": "H", "Ge": {"height_A": -1.26, "neighbours_A": {"Al": [2.49, 2.62, 2.63, 2.65, 2.82, 2.95], "Ni": [2.5, 2.58, 2.81], "O": [2.77, 2.98]}, "next_atom_beyond_those_A": 3.54, "Voronoi_volume_A3": 16.0, "from_the_nearest_Ni_site_A": 0.25}, "emptiest_Ni_site_before_it_was_emptied": {"height_A": -1.44, "neighbours_A": {"Al": [2.34, 2.37, 2.47, 2.5, 2.51, 2.83], "Ni": [2.5, 2.7, 2.8, 2.86]}, "next_atom_beyond_those_A": 2.96, "Voronoi_volume_A3": 13.8}, "nearest_atom_to_that_site_now_A": 2.23, "Ge_to_that_A": 3.92, "over_the_lowest_form_eV": {"r²SCAN": 2.43}}, {"form": "I", "Ge": {"height_A": -1.18, "neighbours_A": {"Al": [2.56, 2.58, 2.61, 2.66, 2.66, 2.74], "Ni": [2.61, 2.77, 2.96], "O": [3.05, 3.29]}, "next_atom_beyond_those_A": 3.67, "Voronoi_volume_A3": 17.5, "from_the_nearest_Ni_site_A": 0.31, "Bader_charge_e": -1.6}, "emptiest_Ni_site_before_it_was_emptied": {"height_A": -3.34, "neighbours_A": {"Al": [2.44, 2.47, 2.47, 2.48, 2.51, 2.51, 2.54, 2.7], "Ni": [2.67, 2.74, 2.8, 2.82, 2.84, 2.86]}, "next_atom_beyond_those_A": 3.94, "Voronoi_volume_A3": 11.8}, "nearest_atom_to_that_site_now_A": 2.36, "Ge_to_that_A": 3.0, "over_the_lowest_form_eV": {"r²SCAN": 2.6}}, {"form": "J", "Ge": {"height_A": -1.04, "neighbours_A": {"Ni": [2.37, 2.63, 2.9, 2.95], "Al": [2.65, 2.66, 2.71, 2.72, 2.73]}, "next_atom_beyond_those_A": 3.25, "Voronoi_volume_A3": 18.1, "from_the_nearest_Ni_site_A": 0.43}, "antisites": ["Ni on Al, 4.9 Å from the empty site"], "atoms_between_sites": ["Al"], "element_of_the_empty_site": "Ni", "emptiest_Ni_site_before_it_was_emptied": {"height_A": -3.37, "neighbours_A": {"Ni": [2.43, 2.75, 2.81, 2.84, 2.84, 2.9, 2.94], "Al": [2.44, 2.44, 2.45, 2.45, 2.46, 2.48, 2.5]}, "next_atom_beyond_those_A": 3.87, "Voronoi_volume_A3": 11.4}, "nearest_atom_to_that_site_now_A": 2.16, "Ge_to_that_A": 4.18, "host_atoms_well_off_their_sites": 2, "over_the_lowest_form_eV": {"r²SCAN": 3.02}}], "main_hops": [{"hop": 1, "between_forms": ["D", "H"], "atoms_that_move_A": [["Ge", 2.73], ["Al", 2.57]], "Ge_at_the_top": {"height_A": -1.3, "neighbours_A": {"Ni": [2.38], "Al": [2.4, 2.4, 2.65]}, "next_atom_beyond_those_A": 2.96, "Voronoi_volume_A3": 21.8, "Bader_charge_e": -1.19}, "top_over_its_two_ends_eV": {"r²SCAN": [2.08, 1.08]}, "top_over_the_lowest_form_eV": {"r²SCAN": 3.51}}, {"hop": 2, "between_forms": ["one that isn't listed", "one that isn't listed"], "atoms_that_move_A": [["Ni", 2.75], ["O", 0.83]], "Ni_at_the_top": {"height_A": -2.06, "neighbours_A": {"Al": [2.2, 2.21, 2.29, 2.45]}, "next_atom_beyond_those_A": 2.74, "Voronoi_volume_A3": 16.5}, "top_over_the_lowest_form_eV": {"r²SCAN": 3.84}}, {"hop": 3, "between_forms": ["E", "J"], "atoms_that_move_A": [["Ge", 2.57], ["Al", 2.3], ["Ni", 2.16], ["Al", 1.39]], "Ge_at_the_top": {"height_A": -1.11, "neighbours_A": {"Ni": [2.39, 2.65, 2.75], "Al": [2.59, 2.64, 2.69, 2.71, 2.72]}, "next_atom_beyond_those_A": 3.08, "Voronoi_volume_A3": 18.0}, "top_over_its_two_ends_eV": {"r²SCAN": [2.29, 0.89]}, "top_over_the_lowest_form_eV": {"r²SCAN": 3.91}}, {"hop": 4, "between_forms": ["one that isn't listed", "one that isn't listed"], "atoms_that_move_A": [["Ni", 3.32]], "Ni_at_the_top": {"height_A": -1.15, "neighbours_A": {"Al": [2.27, 2.38, 2.47], "O": [2.43], "Ni": [2.72]}, "next_atom_beyond_those_A": 3.12, "Voronoi_volume_A3": 18.4, "Bader_charge_e": -0.95}, "top_over_the_lowest_form_eV": {"r²SCAN": 3.94}}, {"hop": 5, "between_forms": ["C", "F"], "atoms_that_move_A": [["Ni", 3.81]], "Ni_at_the_top": {"height_A": -2.19, "neighbours_A": {"Al": [2.13, 2.29, 2.37], "Ge": [2.19], "Ni": [2.44]}, "next_atom_beyond_those_A": 2.72, "Voronoi_volume_A3": 14.1}, "top_over_its_two_ends_eV": {"r²SCAN": [2.69, 2.32]}, "top_over_the_lowest_form_eV": {"r²SCAN": 3.94}}, {"hop": 6, "between_forms": ["I", "G"], "atoms_that_move_A": [["Ni", 3.78], ["Al", 0.87]], "Ni_at_the_top": {"height_A": -1.67, "neighbours_A": {"Al": [2.26, 2.3, 2.37], "Ni": [2.31, 2.48, 2.62], "Ge": [2.44]}, "next_atom_beyond_those_A": 2.89, "Voronoi_volume_A3": 13.6, "Bader_charge_e": -1.22}, "top_over_its_two_ends_eV": {"r²SCAN": [1.4, 2.18]}, "top_over_the_lowest_form_eV": {"r²SCAN": 4.0}}], "lowest_route_along_[001]": {"hops_in_a_repeat": 15, "repeat_A": {"[001]": 8.59, "[1-10]": 0.0}, "highest_hop": 6, "migration_barrier_eV": {"r²SCAN": 4.0, "PBEsol": 3.88, "RPBE": 3.35}}, "lowest_route_along_[1-10]": {"hops_in_a_repeat": 41, "repeat_A": {"[001]": 0.0, "[1-10]": 20.25}, "highest_hop": 5, "migration_barrier_eV": {"r²SCAN": 3.94, "PBEsol": 3.75, "RPBE": 3.52}}}], "result": {"in the perfect crystal": {"migration_barrier_eV": {"r²SCAN": 2.66, "PBEsol": 2.59, "RPBE": 2.38}}, "along [001]": {"migration_barrier_eV": {"r²SCAN": 4.0, "PBEsol": 3.88, "RPBE": 3.35}}, "along [1-10]": {"migration_barrier_eV": {"r²SCAN": 3.94, "PBEsol": 3.75, "RPBE": 3.52}}, "segregation_energy_eV_negative_if_bound": {"r²SCAN": -4.44, "PBEsol": -4.09, "RPBE": -3.89}, "easiest_top_over_the_lowest_state_in_the_perfect_crystal_eV": {"r²SCAN": -0.5, "PBEsol": -0.34, "RPBE": -0.54}, "easiest_direction_less_the_perfect_crystal_eV": {"r²SCAN": 1.28, "PBEsol": 1.16, "RPBE": 0.97}, "agreement": "The methods agree on the sign. In r²SCAN, PBEsol and RPBE the migration barrier is higher along the interface. They span 0.31 eV, or 24% of the largest.", "with_the_segregation_energy_counted": {"about": "That difference plus the segregation energy is the change in the activation energy of the flux that this defect carries, while it's dilute and in equilibrium with the perfect crystal. A strongly bound one soon fills its sites, and then gains less. Another defect may carry more.", "easiest_direction_less_the_perfect_crystal_eV": {"r²SCAN": -3.16, "PBEsol": -2.93, "RPBE": -2.92}, "agreement": "The methods agree on the sign. In r²SCAN, PBEsol and RPBE that flux has a lower activation energy along the interface. They span 0.24 eV, or 8% of the largest."}, "log10_rates": {"about": "The common logarithm of (kT/h) exp(−E/kT), per second, with that migration barrier as E. The prefactor is assumed, and entropies and correlation are left out, so it may be off by a few powers of ten. It's for a defect that is already there.", "at_100_C": {"easiest direction": {"r²SCAN": -40.3, "PBEsol": -37.8, "RPBE": -32.4, "spread": 7.9}, "perfect crystal": {"r²SCAN": -23.0, "PBEsol": -22.1, "RPBE": -19.3, "spread": 3.7}}, "at_400_C": {"easiest direction": {"r²SCAN": -16.4, "PBEsol": -14.9, "RPBE": -11.9, "spread": 4.5}, "perfect crystal": {"r²SCAN": -6.8, "PBEsol": -6.2, "RPBE": -4.7, "spread": 2.1}}}}, "structures": {"of": "Ge in place of Ni, with one Ni vacancy, at the interface, relaxed in r²SCAN", "cell_A": [[8.5906, 0.0, 0.0], [0.0, 20.2483, 0.0], [-0.2055, -1.1179, 22.9978]], "interface_at_z_A": 11.5, "symbols": "Al Al Al Al Al Al Al Al Al Al Al Al Al Al Al Si Si Si Si Si Si Si Si O O O O O O O O O O O O O O O O Ni Ni Ni Ni Ni Ni Ni Ni Ni Ni Ni Ni Ni Ni Ni Al Al Al Al Al Al Al Al Al Al Al Al Al Al Al Al Al Al Al Al Al Al Al Al Al Al Al Al Al Al Al Al Al Al Al Al Al Al Al Al Al Al Al Al Al Al Al Al Al Al Al Al Al Al Al Al Al Al Al Al Al Al Al Al Al Al Al Al Al Al Al Al Al Al Al O O O O O O O O O O O O O O O O Si Si Si Si Si Si Si Si O O O O O O O O O O O O O O O O Si Si Si Si Si Si Si Si O O O O O O O O O O O O O O O O Si Si Si Si Si Si Si Si O O O O O O O O O O O O O O O O Si Si Si Si Si Si Si Si O O O O O O O O O O O O O O O O Al Al Ni Ni Ni Ni Ni Ni Ni Ni Ni Ni Ni Ni Ni Ni Ni Ni Ni Ni Ni Ni Ni Ni Ni Ni Ni Ni Ni Ni Ni Ni Ni Ni Ni Ni Ni Ni Ni Ni Ni Ni Ni Ni Ni Ni Ni Ni Ni Ni Ni Ni Ni Ni Ni Ni Ni Ni Ni Ni Ni Ni Ni Ni Ni Ni Ni Ni Ni Ni Ni Ni Ni Ni Ni Ni Ni Ge", "lowest_form_A": [[0.32, 1.73, 0.01], [-0.1, 4.44, 22.55], [0.33, 8.46, 22.94], [0.19, 12.48, 23.0], [0.07, 16.78, 22.88], [2.83, 0.67, 22.97], [3.29, 5.0, 22.6], [2.36, 9.73, 21.54], [2.89, 12.56, 22.99], [3.01, 16.68, 22.89], [5.64, 0.66, 22.92], [6.07, 5.73, 0.18], [5.98, 9.55, 0.02], [5.87, 12.32, 22.56], [5.81, 16.92, 22.61], [6.15, -0.82, 20.42], [6.05, 14.71, 20.44], [5.92, 9.85, 20.38], [5.83, 4.63, 20.53], [1.69, 17.09, 20.41], [1.72, 12.2, 20.11], [1.8, 7.1, 20.4], [1.35, 2.23, 20.61], [6.41, 18.18, 21.43], [6.56, 13.49, 21.38], [6.09, 8.53, 21.29], [6.87, 3.85, 21.57], [2.34, 15.92, 21.35], [2.2, 10.68, 20.13], [2.33, 6.0, 21.45], [1.42, 0.97, 21.67], [5.23, 15.69, 21.45], [5.42, 11.06, 21.35], [4.89, 5.3, 21.72], [5.48, 0.41, 21.19], [1.46, 12.82, 21.64], [1.16, 8.38, 21.2], [1.01, 3.58, 21.42], [0.73, 17.83, 21.5], [7.41, 20.07, 0.19], [7.31, 3.6, 0.29], [7.67, 7.64, 0.39], [7.73, 11.6, 0.33], [7.57, 15.77, 0.08], [1.77, 19.88, 0.2], [2.13, 4.27, 0.26], [1.57, 7.4, 0.3], [1.76, 11.62, 0.53], [1.49, 14.75, 22.98], [4.41, 19.92, 0.24], [4.51, 3.78, 0.38], [3.17, 9.55, 0.44], [4.38, 11.6, 0.14], [4.62, 15.63, 0.08], [0.36, 3.66, 2.02], [0.37, 7.72, 2.26], [0.28, 11.73, 2.33], [0.33, 15.74, 1.97], [0.27, 19.83, 2.04], [3.12, 3.6, 2.24], [3.2, 7.75, 2.05], [3.27, 11.71, 2.26], [3.17, 15.75, 1.94], [3.12, 19.82, 2.12], [6.0, 3.67, 2.19], [6.01, 7.66, 2.08], [6.05, 11.72, 2.08], [6.06, 15.76, 1.98], [6.0, 19.87, 2.05], [0.31, 5.67, 4.14], [0.28, 9.72, 4.22], [0.3, 13.77, 4.15], [0.28, 17.78, 3.92], [0.28, 1.62, 4.06], [3.16, 5.67, 4.16], [3.22, 9.72, 4.2], [3.21, 13.76, 4.11], [3.17, 17.78, 3.94], [3.14, 1.6, 4.11], [6.04, 5.66, 4.1], [6.06, 9.71, 4.16], [6.04, 13.77, 4.07], [6.04, 17.8, 3.95], [6.03, 1.62, 4.08], [0.31, 7.72, 6.15], [0.3, 11.76, 6.28], [0.35, 15.77, 6.1], [0.3, 19.84, 6.1], [0.31, 3.67, 6.18], [3.2, 7.7, 6.15], [3.21, 11.77, 6.25], [3.14, 15.78, 6.05], [3.13, 19.85, 6.06], [3.12, 3.65, 6.14], [6.02, 7.69, 6.12], [6.05, 11.77, 6.26], [6.05, 15.8, 6.02], [6.05, 19.85, 6.03], [6.06, 3.64, 6.15], [0.3, 9.72, 8.18], [0.3, 13.78, 8.33], [0.35, 17.82, 8.02], [0.29, 1.62, 8.17], [0.29, 5.72, 8.22], [3.18, 9.74, 8.2], [3.25, 13.79, 8.22], [3.1, 17.81, 7.96], [3.13, 1.61, 8.06], [3.15, 5.67, 8.13], [6.06, 9.72, 8.17], [6.04, 13.79, 8.3], [6.04, 17.85, 7.88], [6.04, 1.6, 8.07], [6.08, 5.66, 8.1], [0.33, 11.74, 10.32], [0.33, 15.96, 10.25], [0.08, -0.37, 10.33], [0.38, 3.61, 10.61], [0.9, 8.1, 12.2], [3.25, 11.62, 10.38], [3.36, 16.31, 11.11], [3.31, -0.4, 10.13], [3.24, 3.69, 10.47], [3.1, 7.68, 10.43], [6.01, 11.57, 10.62], [5.93, 17.95, 11.77], [5.61, 1.11, 11.94], [5.98, 3.65, 10.04], [6.08, 7.68, 10.22], [4.34, 17.21, 12.5], [4.57, 12.39, 11.64], [4.94, 6.83, 13.14], [4.45, 1.67, 13.11], [0.05, 15.37, 11.89], [0.39, 9.53, 13.02], [0.64, 4.2, 12.31], [0.2, -0.41, 12.28], [7.03, 17.31, 12.94], [7.62, 11.59, 11.72], [7.05, 5.6, 12.3], [7.09, 1.55, 12.75], [3.13, 14.62, 11.75], [2.72, 7.98, 12.31], [3.64, 4.11, 12.25], [2.64, 19.17, 13.12], [8.09, 16.15, 13.17], [8.09, 10.85, 13.15], [8.33, 5.2, 13.18], [8.22, 0.65, 13.41], [3.92, 13.52, 12.68], [3.79, 7.83, 13.54], [4.01, 3.13, 13.5], [3.84, 18.28, 13.63], [5.17, 19.19, 13.87], [5.07, 14.29, 13.53], [4.4, 9.26, 14.0], [5.29, 4.15, 13.94], [0.86, 17.15, 13.68], [0.36, 12.01, 13.89], [0.59, 6.63, 13.69], [0.79, 1.61, 13.98], [7.54, 15.09, 14.27], [6.74, 10.46, 13.92], [7.79, 4.59, 14.6], [7.59, -0.24, 14.62], [2.93, 12.7, 13.71], [2.96, 7.18, 14.77], [2.93, 3.05, 14.69], [3.29, 17.43, 14.9], [6.12, -0.66, 15.15], [6.08, 14.57, 14.78], [5.7, 9.66, 14.86], [6.31, 4.4, 15.22], [1.69, 17.26, 15.14], [1.75, 12.16, 14.71], [1.43, 6.93, 15.16], [1.74, 2.07, 15.2], [6.16, 18.29, 16.07], [6.24, 13.17, 15.56], [6.32, 8.32, 15.56], [6.22, 3.1, 16.14], [1.39, 15.86, 15.81], [2.03, 10.73, 15.44], [1.39, 5.64, 16.11], [2.27, 0.71, 15.88], [5.5, 15.7, 15.78], [5.3, 10.7, 16.02], [5.83, 5.72, 16.0], [5.43, 0.58, 15.92], [1.54, 13.24, 15.89], [0.92, 8.3, 15.84], [0.97, 2.97, 16.31], [1.16, 18.52, 15.97], [5.81, 16.9, 16.82], [5.72, 12.11, 16.67], [6.07, 7.17, 16.67], [5.69, 1.79, 16.94], [1.53, 14.58, 16.76], [1.54, 9.65, 16.56], [1.24, 4.35, 17.09], [1.75, -0.48, 16.83], [4.49, 17.09, 17.74], [4.39, 12.63, 17.4], [4.78, 7.52, 17.57], [4.29, 2.16, 17.67], [0.23, 14.6, 17.72], [0.36, 10.26, 17.48], [-0.1, 4.63, 17.96], [0.55, 0.04, 17.75], [7.15, 16.61, 17.66], [6.92, 11.92, 17.71], [7.4, 7.05, 17.6], [6.82, 1.36, 17.98], [2.91, 14.74, 17.58], [2.82, 9.25, 17.44], [2.6, 4.2, 18.0], [3.05, -0.96, 17.65], [8.19, 15.81, 18.58], [8.05, 11.12, 18.52], [7.96, 5.98, 18.68], [8.08, 0.72, 18.75], [3.85, 13.74, 18.43], [3.87, 8.54, 18.44], [3.62, 3.16, 18.74], [3.9, 18.33, 18.61], [5.21, 19.08, 19.16], [5.13, 14.4, 19.15], [4.81, 9.6, 19.2], [4.85, 3.88, 19.51], [0.84, 16.71, 19.08], [0.36, 12.26, 19.26], [0.65, 6.57, 19.43], [0.19, 1.94, 19.54], [7.43, 15.35, 19.9], [7.33, 10.19, 19.62], [6.74, 5.65, 19.69], [7.6, -0.41, 19.79], [2.9, 13.12, 19.56], [3.05, 7.67, 19.55], [2.77, 2.32, 19.84], [2.96, 17.93, 19.85], [5.24, 5.38, 12.28], [1.32, 18.44, 12.26], [7.42, 1.65, 2.0], [7.56, 5.66, 2.06], [7.48, 9.67, 2.05], [7.43, 13.74, 1.94], [7.38, 17.82, 1.77], [1.72, 1.57, 2.05], [1.76, 5.71, 2.18], [1.69, 9.74, 2.32], [1.76, 13.71, 2.11], [1.74, 17.77, 1.9], [4.56, 1.61, 2.06], [4.5, 5.68, 2.06], [4.72, 9.72, 2.19], [4.7, 13.74, 1.84], [4.66, 17.8, 1.84], [7.5, 3.64, 4.1], [7.44, 7.68, 4.1], [7.43, 11.77, 4.23], [7.48, 15.77, 4.0], [7.47, 19.83, 4.04], [1.68, 3.64, 4.16], [1.8, 7.71, 4.16], [1.77, 11.74, 4.27], [1.74, 15.76, 3.97], [1.68, 19.83, 4.07], [4.59, 3.63, 4.15], [4.61, 7.67, 4.07], [4.66, 11.74, 4.23], [4.61, 15.78, 3.98], [4.59, 19.81, 4.04], [7.49, 5.68, 6.14], [7.46, 9.74, 6.19], [7.48, 13.79, 6.25], [7.52, 17.8, 5.97], [7.49, 1.62, 6.12], [1.72, 5.71, 6.16], [1.76, 9.74, 6.21], [1.74, 13.75, 6.23], [1.71, 17.81, 5.92], [1.68, 1.62, 6.13], [4.61, 5.64, 6.15], [4.63, 9.73, 6.23], [4.64, 13.79, 6.17], [4.56, 17.84, 5.96], [4.6, 1.65, 6.09], [7.44, 7.7, 8.1], [7.4, 11.78, 8.39], [7.49, 15.82, 8.1], [7.45, 19.85, 8.1], [7.55, 3.65, 8.22], [1.79, 7.72, 8.12], [1.8, 11.81, 8.3], [1.77, 15.74, 8.26], [1.7, 19.85, 8.2], [1.72, 3.66, 8.27], [4.59, 7.69, 8.15], [4.66, 11.76, 8.33], [4.59, 15.83, 7.98], [4.6, 19.85, 7.99], [4.54, 3.64, 8.11], [7.48, 9.59, 10.04], [7.36, 17.82, 9.8], [7.38, 1.68, 10.03], [0.32, 7.64, 10.05], [1.7, 9.72, 10.06], [1.91, 13.73, 10.18], [1.79, 17.87, 10.05], [1.8, 1.63, 10.02], [1.78, 5.66, 10.02], [4.65, 9.62, 10.04], [5.93, 19.81, 10.18], [4.58, 1.67, 9.9], [4.65, 5.73, 9.95], [4.62, 17.8, 9.71], [7.4, 5.62, 10.13], [5.97, 15.8, 10.0]], "top_of_the_easiest_route_A": [[0.32, 1.73, 0.01], [-0.1, 4.44, 22.55], [0.33, 8.46, 22.94], [0.19, 12.48, 23.0], [0.07, 16.78, 22.88], [2.83, 0.67, 22.97], [3.29, 5.0, 22.6], [2.36, 9.73, 21.54], [2.89, 12.56, 22.99], [3.01, 16.68, 22.89], [5.64, 0.66, 22.92], [6.07, 5.73, 0.18], [5.98, 9.55, 0.02], [5.87, 12.32, 22.56], [5.81, 16.92, 22.61], [6.15, -0.82, 20.42], [6.05, 14.71, 20.44], [5.92, 9.85, 20.38], [5.83, 4.63, 20.53], [1.69, 17.09, 20.41], [1.72, 12.2, 20.11], [1.8, 7.1, 20.4], [1.35, 2.23, 20.61], [6.41, 18.18, 21.43], [6.56, 13.49, 21.38], [6.09, 8.53, 21.29], [6.87, 3.85, 21.57], [2.34, 15.92, 21.35], [2.2, 10.68, 20.13], [2.33, 6.0, 21.45], [1.42, 0.97, 21.67], [5.23, 15.69, 21.45], [5.42, 11.06, 21.35], [4.89, 5.3, 21.72], [5.48, 0.41, 21.19], [1.46, 12.82, 21.64], [1.16, 8.38, 21.2], [1.01, 3.58, 21.42], [0.73, 17.83, 21.5], [7.41, 20.07, 0.19], [7.31, 3.6, 0.29], [7.67, 7.64, 0.39], [7.73, 11.6, 0.33], [7.57, 15.77, 0.08], [1.77, 19.88, 0.2], [2.13, 4.27, 0.26], [1.57, 7.4, 0.3], [1.76, 11.62, 0.53], [1.49, 14.75, 22.98], [4.41, 19.92, 0.24], [4.51, 3.78, 0.38], [3.17, 9.55, 0.44], [4.38, 11.6, 0.14], [4.62, 15.63, 0.08], [0.36, 3.65, 2.03], [0.38, 7.7, 2.27], [0.29, 11.71, 2.31], [0.32, 15.74, 1.97], [0.27, 19.82, 2.05], [3.12, 3.59, 2.25], [3.2, 7.73, 2.05], [3.28, 11.68, 2.23], [3.18, 15.75, 1.94], [3.12, 19.81, 2.13], [6.0, 3.66, 2.2], [6.01, 7.64, 2.08], [6.04, 11.71, 2.05], [6.07, 15.77, 1.99], [6.0, 19.86, 2.06], [0.32, 5.64, 4.14], [0.3, 9.69, 4.2], [0.27, 13.75, 4.04], [0.27, 17.76, 3.92], [0.28, 1.59, 4.09], [3.17, 5.64, 4.17], [3.23, 9.68, 4.19], [3.28, 13.76, 3.97], [3.17, 17.77, 3.97], [3.14, 1.58, 4.13], [6.04, 5.63, 4.11], [6.06, 9.67, 4.15], [6.04, 13.75, 4.01], [6.04, 17.8, 3.96], [6.04, 1.59, 4.1], [0.32, 7.68, 6.15], [0.33, 11.67, 6.14], [0.3, 15.73, 6.11], [0.28, 19.82, 6.12], [0.3, 3.64, 6.21], [3.21, 7.66, 6.17], [3.21, 11.74, 6.26], [3.14, 15.78, 6.06], [3.13, 19.82, 6.08], [3.12, 3.62, 6.16], [6.03, 7.66, 6.12], [6.03, 11.75, 6.24], [6.04, 15.79, 6.07], [6.03, 19.83, 6.08], [6.06, 3.62, 6.17], [0.29, 9.73, 8.14], [0.7, 13.58, 7.83], [0.28, 17.7, 8.01], [0.29, 1.62, 8.22], [0.28, 5.7, 8.22], [3.23, 9.65, 8.22], [3.26, 13.74, 8.2], [3.06, 17.8, 7.98], [3.15, 1.6, 8.08], [3.16, 5.67, 8.15], [6.1, 9.77, 8.14], [5.99, 13.9, 8.08], [6.06, 17.78, 7.98], [6.02, 1.56, 8.14], [6.1, 5.64, 8.11], [0.22, 11.78, 10.21], [0.26, 16.13, 10.47], [0.22, -0.24, 10.39], [0.39, 3.6, 10.62], [0.93, 8.03, 12.22], [3.24, 11.4, 10.47], [3.33, 15.83, 10.41], [3.29, -0.43, 10.38], [3.24, 3.73, 10.51], [3.14, 7.68, 10.42], [5.88, 11.52, 10.87], [6.02, 17.52, 11.67], [5.53, 0.94, 12.09], [5.96, 3.63, 10.07], [6.15, 7.64, 10.24], [4.58, 17.2, 12.63], [4.23, 12.16, 11.85], [4.99, 6.86, 13.17], [4.4, 1.73, 13.15], [0.3, 15.46, 12.11], [0.48, 9.44, 13.1], [0.65, 4.19, 12.32], [0.31, -0.35, 12.34], [7.2, 17.4, 12.94], [7.68, 11.36, 11.69], [7.06, 5.58, 12.31], [7.06, 1.49, 12.74], [3.26, 14.61, 11.71], [2.76, 7.95, 12.29], [3.63, 4.18, 12.29], [2.88, 19.24, 12.67], [8.22, 16.24, 13.31], [8.15, 10.73, 13.17], [8.35, 5.18, 13.19], [8.26, 0.7, 13.43], [3.83, 13.53, 12.75], [3.81, 7.82, 13.55], [3.99, 3.19, 13.54], [4.02, 18.43, 13.47], [5.25, 19.5, 13.76], [5.1, 14.19, 13.58], [4.38, 9.27, 14.02], [5.29, 4.18, 13.96], [0.96, 17.33, 13.76], [0.32, 11.96, 13.91], [0.61, 6.61, 13.7], [0.77, 1.73, 13.98], [7.54, 15.2, 14.36], [6.75, 10.37, 13.88], [7.8, 4.59, 14.61], [7.67, -0.17, 14.69], [2.8, 12.89, 13.84], [2.97, 7.16, 14.77], [2.92, 3.11, 14.74], [3.35, 17.85, 14.84], [6.16, -0.58, 15.11], [6.09, 14.59, 14.81], [5.7, 9.67, 14.87], [6.32, 4.41, 15.24], [1.85, 17.37, 15.18], [1.66, 12.21, 14.78], [1.44, 6.94, 15.17], [1.73, 2.11, 15.21], [6.14, 18.27, 15.89], [6.32, 13.22, 15.62], [6.3, 8.34, 15.59], [6.23, 3.11, 16.15], [1.7, 15.87, 15.68], [2.01, 10.78, 15.49], [1.39, 5.65, 16.13], [2.22, 0.7, 15.82], [5.44, 15.7, 15.81], [5.31, 10.76, 15.98], [5.85, 5.73, 16.02], [5.46, 0.58, 15.98], [1.38, 13.26, 15.98], [0.94, 8.31, 15.85], [0.98, 2.97, 16.36], [1.22, 18.46, 16.18], [5.72, 16.98, 16.76], [5.74, 12.15, 16.68], [6.06, 7.19, 16.7], [5.67, 1.83, 16.97], [1.52, 14.66, 16.74], [1.53, 9.67, 16.57], [1.23, 4.38, 17.12], [1.72, -0.41, 16.89], [4.35, 17.25, 17.59], [4.38, 12.68, 17.37], [4.76, 7.51, 17.58], [4.24, 2.22, 17.63], [0.15, 14.84, 17.57], [0.34, 10.25, 17.5], [-0.13, 4.65, 17.96], [0.45, 0.14, 17.69], [7.0, 16.76, 17.74], [6.88, 11.91, 17.76], [7.38, 7.08, 17.63], [6.74, 1.44, 18.09], [2.84, 14.75, 17.67], [2.82, 9.27, 17.45], [2.57, 4.24, 18.05], [2.99, -0.73, 17.82], [8.11, 15.94, 18.56], [8.05, 11.13, 18.54], [7.94, 6.0, 18.69], [8.03, 0.77, 18.77], [3.84, 13.74, 18.45], [3.86, 8.55, 18.45], [3.6, 3.18, 18.75], [3.86, 18.42, 18.61], [5.22, 19.06, 19.16], [5.11, 14.42, 19.15], [4.83, 9.61, 19.19], [4.85, 3.88, 19.51], [0.79, 16.79, 19.09], [0.37, 12.28, 19.23], [0.65, 6.58, 19.43], [0.18, 1.97, 19.55], [7.42, 15.34, 19.87], [7.35, 10.2, 19.66], [6.73, 5.66, 19.7], [7.59, -0.4, 19.79], [2.94, 13.09, 19.59], [3.05, 7.69, 19.56], [2.77, 2.32, 19.84], [2.96, 17.91, 19.85], [5.26, 5.4, 12.3], [1.36, 18.44, 12.24], [7.42, 1.64, 2.01], [7.56, 5.65, 2.07], [7.48, 9.67, 2.06], [7.42, 13.73, 1.9], [7.37, 17.82, 1.76], [1.72, 1.56, 2.06], [1.77, 5.7, 2.18], [1.7, 9.72, 2.31], [1.76, 13.71, 2.07], [1.74, 17.76, 1.92], [4.56, 1.6, 2.07], [4.5, 5.67, 2.07], [4.72, 9.7, 2.18], [4.71, 13.74, 1.79], [4.66, 17.79, 1.85], [7.5, 3.61, 4.11], [7.44, 7.64, 4.1], [7.4, 11.72, 4.18], [7.46, 15.75, 4.05], [7.46, 19.8, 4.07], [1.68, 3.6, 4.17], [1.81, 7.68, 4.17], [1.83, 11.7, 4.2], [1.75, 15.74, 3.96], [1.68, 19.79, 4.09], [4.59, 3.6, 4.17], [4.61, 7.63, 4.07], [4.66, 11.7, 4.22], [4.63, 15.8, 3.99], [4.59, 19.81, 4.06], [7.49, 5.66, 6.14], [7.46, 9.69, 6.14], [7.48, 13.7, 6.08], [7.49, 17.8, 5.97], [7.48, 1.6, 6.17], [1.72, 5.67, 6.19], [1.8, 9.7, 6.21], [1.85, 13.76, 5.86], [1.67, 17.78, 5.95], [1.68, 1.59, 6.16], [4.62, 5.62, 6.16], [4.63, 9.69, 6.21], [4.6, 13.78, 6.07], [4.58, 17.82, 6.02], [4.6, 1.62, 6.12], [7.45, 7.71, 8.1], [7.47, 11.91, 8.25], [7.96, 14.36, 9.31], [7.48, 19.85, 8.14], [7.54, 3.63, 8.25], [1.77, 7.71, 8.14], [1.92, 11.66, 8.41], [1.76, 15.7, 8.4], [1.7, 19.85, 8.18], [1.73, 3.66, 8.29], [4.64, 7.67, 8.16], [4.64, 11.76, 8.38], [4.45, 15.81, 8.08], [4.55, 19.81, 8.04], [4.54, 3.63, 8.13], [7.46, 9.62, 10.04], [7.49, 18.07, 9.87], [7.35, 1.68, 10.1], [0.29, 7.63, 10.07], [1.62, 9.69, 10.06], [1.69, 17.93, 9.98], [1.85, 1.65, 10.04], [1.76, 5.68, 10.03], [4.76, 9.58, 10.03], [6.22, 16.0, 9.77], [5.88, 19.83, 10.17], [4.54, 1.66, 9.99], [4.68, 5.72, 9.97], [4.56, 17.81, 9.76], [7.41, 5.57, 10.15], [6.33, 13.98, 10.72]]}, "notes_on_the_results": {"doubts": ["For Ge in place of Ni, with one Ni vacancy, at the interface: its route along [001] passes a form with an atom on another element's site, and such routes weren't sought systematically.", "For Ge in place of Ni, with one Ni vacancy, at the interface: its route along [1-10] passes a form with an atom on another element's site, and such routes weren't sought systematically.", "For Ge in place of Ni, with one Ni vacancy, in the perfect crystal: its route in any direction passes a form with an atom on another element's site, and such routes weren't sought systematically.", "At the interface a lone Ni vacancy's lowest route passes through antisites in r²SCAN. Those weren't sought systematically beside the guest, so the guest's barrier may be too high, and its values don't compare with that vacancy's."]}, "run_times": ["search for forms and paths on the learned potential PET-MAD, 2 runs (127 to 319 atoms): 26 to 30,845 s each on 16 vCPUs (AMD EPYC 9755, Intel Xeon).", "r²SCAN relaxations of forms, paths and saddles in the DFT code, 33 runs (127 to 319 atoms): 9 to 566 s each on one H100.", "force constants on the learned potential PET-MAD, from which DFT's optimiser starts, 30 runs (127 to 319 atoms): 47 to 1,250 s each on 8 vCPUs (AMD EPYC, AMD EPYC 9755).", "search for forms and paths on the learned potential PET-MAD, 16 runs (127 to 319 atoms): 3 to 12,379 s each on 8 vCPUs (AMD EPYC, AMD EPYC 9755, Intel Xeon).", "r²SCAN single point, with a search for lower electronic states, in the DFT code, 23 runs (127 to 319 atoms): 35 to 115 s each on one H100.", "PBEsol stresses of the perfect crystal, for its lattice, in the DFT code (2 atoms): 5 s on 16 vCPUs (AMD EPYC).", "PBEsol single point, with a search for lower electronic states, in the DFT code, 7 runs (127 to 319 atoms): 21 to 47 s each on one H100.", "RPBE stresses of the perfect crystal, for its lattice, in the DFT code (2 atoms): 7 s on 16 vCPUs (AMD EPYC).", "RPBE single point, with a search for lower electronic states, in the DFT code, 7 runs (127 to 319 atoms): 25 to 47 s each on one H100.", "r²SCAN single point, with a search for lower electronic states, in the DFT code, 2 runs (128 to 320 atoms): 32 to 96 s each on one H200.", "PBEsol single point, with a search for lower electronic states, in the DFT code, 2 runs (128 to 320 atoms): 19 to 37 s each on one H200.", "RPBE single point, with a search for lower electronic states, in the DFT code, 2 runs (128 to 320 atoms): 20 to 40 s each on one H200.", "r²SCAN relaxations of forms, paths and saddles in the DFT code, 4 runs (127 atoms): 422 to 1,037 s each on 8 vCPUs (AMD EPYC 9755)."]}